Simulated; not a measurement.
{"formula": "Ba2Au6InAl", "space_group": "C2/m", "property": "Mössbauer parameters", "of": {"nucleus": "197Au"}, "method": {"name": "r²SCAN", "program": "dft", "known_error": "Those of linear gold(I) were 11 to 38% too small, and those of square-planar gold(III) up to 1.9 mm/s off, most of all where the measured one is near zero."}, "notes": ["Spin–orbit coupling is left out, which can move the gradients at and beside Au and In. In our tests it moved some heavy elements' by next to nothing, and Bi's in Bi₂Se₃ by over half.", "The line was fitted to shifts from −1.47 to +2.45 mm/s, so one outside that range may be further off."], "caution": "The crystal's structure or ground state is in some doubt; see the notes after the results.", "values": {"sites": {"Au1": {"isomer_shift_mm_per_s": null, "quadrupole_splitting_mm_per_s": -2.0, "Vzz_1e21_V_per_m2": -18.4, "asymmetry": 0.4, "Vzz_axis": "at 25° to its shortest bond (to Al)"}, "Au2": {"isomer_shift_mm_per_s": null, "quadrupole_splitting_mm_per_s": -2.11, "Vzz_1e21_V_per_m2": -18.9, "asymmetry": 0.56, "Vzz_axis": "towards a neighbouring In"}}}, "structure": {"cell": {"a": 12.381, "b": 6.471, "c": 8.219, "beta": 127.91}, "sites": [["Ba", "4i", 0.2548, 0, 0.8131], ["Au", "4i", 0.2541, 0, 0.3686], ["Au", "8j", 0.0357, 0.2489, 0.3001], ["In", "2a", 0, 0, 0], ["Al", "2d", 0, 0.5, 0.5]], "relaxed_in": "r²SCAN", "starting_structure": "a calculated one from the Alexandria database"}, "ground_state": {"method": "r²SCAN", "program": "dft", "energy_above_hull_meV_per_atom": 74, "magnetic_order": "none"}, "notes_on_the_results": {"notes": ["The parameters are for atoms at rest. Velocities are for the γ ray of 77.3 keV. The splitting has the sign of eQVzz, for the ground level's tabulated quadrupole moment Q of +547 mb (Stone, IAEA, INDC(NDS)-0833, 2021). A site's number counts its element's sites in the structure's order.", "At Au1 the isomer shift comes out as +4.31 mm/s.", "At Au2 the isomer shift comes out as +4.63 mm/s.", "By Löwdin's projections in the DFT code, Au1's d orbitals hold 9.71 electrons, and dxy + dx²−y² − (dxz + dyz)/2 − dz² is +0.07, with z along the axis of Vzz; Au2's d orbitals hold 9.72 electrons, and dxy + dx²−y² − (dxz + dyz)/2 − dz² is +0.07, with z along the axis of Vzz. These counts move charge from anions to cations, so they compare only between sites with like neighbours, and to about 0.03 electron. A positive imbalance makes Vzz more positive, but uneven p orbitals, which aren't counted, often outweigh it.", "The isomer shift is against a source in Pt, from the density at the nucleus by a straight line that is fitted to the measured shifts of 12 sites. It misses those by nearly a fifth of their range, so the shift isn't given as a value.", "The remaining notes are on the crystal's structure and ground state.", "Started from a learned potential's guess instead, DFT relaxes the crystal into another form, with space group R-3m and 25.64 Å³ per atom, which is 6 meV per atom lower, and which the energy above the hull doesn't count."]}, "run_times": {"this_property": ["r²SCAN single point with electric field gradients (10 atoms, 1,600 k-points): 43 s on 16 vCPUs (Intel Xeon).", "r²SCAN single point with electric field gradients on a coarser k-mesh as a check (10 atoms, 720 k-points): 2.6 min on 4 vCPUs (Intel Xeon).", "r²SCAN single point (10 atoms, 360 k-points): 17 s on 16 vCPUs (AMD EPYC).", "Together these used 27 vCPU-minutes."]}}